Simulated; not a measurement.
{"formula": "FeRh12B6", "space_group": "Im-3", "property": "electric field gradients and quadrupole couplings", "method": {"name": "r²SCAN", "program": "dft", "known_error": "In our tests on 74 crystals, none a known magnet or with a U, 83 quadrupole couplings lay typically 10% from the measured ones, but small ones can be far off, and in four salts with nearly degenerate d orbitals Fe's Mössbauer splittings were mostly 1.6 to 3 times too large."}, "notes": ["The gradients are for atoms at rest. Vzz is the tensor's principal value of largest size. A coupling is the size of eQVzz/h, for the isotope's tabulated quadrupole moment Q (Stone, IAEA, INDC(NDS)-0833, 2021).", "The gradients are those of the magnetic state, whose order, uneven filling of the orbitals or slight distortion can give a site a gradient or an asymmetry that the structure's symmetry forbids. Where it makes a site's atoms differ, the largest is given. An NQR line leaves out the hyperfine field of that order, which would split it.", "The remaining notes are on the crystal's structure and ground state.", "r²SCAN puts the magnetic metals Cr, Fe and Co too low in energy beside many of their compounds, so one that has been made can seem unstable, most of all where that element is among its competing phases.", "r²SCAN can give a metal moments that are too large, or that the real one lacks, and can choose the wrong order."], "caution": "Some of these results are doubtful; see the notes after them.", "structure": {"cell": {"a": 7.575}, "sites": [["Fe", "2a", 0, 0, 0], ["Rh", "24g", 0, 0.1815, 0.3073], ["B", "12e", 0.1196, 0, 0.5]], "relaxed_in": "r²SCAN", "starting_structure": "a calculated one from the Alexandria database"}, "values": {"sites": {"Fe": {"Vzz_1e21_V_per_m2": 0.0}, "Rh": {"Vzz_1e21_V_per_m2": -2.83, "asymmetry": 0.41}, "B": {"Vzz_1e21_V_per_m2": -0.39, "asymmetry": 0.88, "Vzz_axis": "along ⟨100⟩", "isotope": "11B", "quadrupole_coupling_size_MHz": 0.382, "highest_NQR_line_MHz": 0.214}}}, "ground_state": {"method": "r²SCAN", "program": "dft", "energy_above_hull_meV_per_atom": 54, "magnetic_order": "ferromagnetic"}, "notes_on_the_results": {"notes": ["By Löwdin's projections, B's p orbital along the axis of Vzz holds 0.86 electrons, and the two across it 0.82 each on average. These counts move charge from anions to cations, so they compare only between sites with like neighbours, and to about 0.03 electron. In our tests an imbalance of under 0.2 electron followed the gradient poorly.", "At Rh, a coarser mesh of k-points may change the gradient by up to a quarter, or by 0.04 × 10²¹ V/m² where it is small.", "Where the asymmetry is near 1, Vzz's sign and axis say little."]}, "run_times": {"this_property": ["r²SCAN single point with electric field gradients, 2 runs (19 atoms, spin-polarised): 41 s (8×8×8 k-mesh) and 66 s (864 k-points) on 16 vCPUs (Intel Xeon).", "r²SCAN single point (19 atoms, 8×8×8 k-mesh, spin-polarised): 24 s on 16 vCPUs (AMD EPYC).", "Together these used 35 vCPU-minutes."]}}